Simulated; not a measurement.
{"material": "Ba₀.₅Pb₀.₅SnO₃/Ba₀.₅Ca₀.₅SnO₃ on Ba₀.₅Ca₀.₅SnO₃(001)", "family": "junctions of perovskite oxides", "design": {"substrate": "Ba0.5Ca0.5SnO3", "face": "001", "first": "Ba0.5Pb0.5SnO3", "second": "Ba0.5Ca0.5SnO3"}, "junction": "Ba₀.₅Pb₀.₅SnO₃/Ba₀.₅Ca₀.₅SnO₃ on Ba₀.₅Ca₀.₅SnO₃(001)", "structure": "perovskite", "substrate": "Ba₀.₅Ca₀.₅SnO₃", "face": "(001)", "method": {"program": "dft", "version": "0.2.0 for most permittivities and relaxations of superlattices", "settings": "PAW at 520 eV. Each layer is relaxed in r²SCAN as a strained bulk crystal. Its band edges are those of a dielectric-dependent hybrid, which is PBE0 with its share of exact exchange set once to the inverse of the layer's electronic permittivity in r²SCAN. r²SCAN adds the shifts from a finer k-mesh and from spin–orbit coupling. The potentials at the atoms of an r²SCAN superlattice line up the two layers, whose middles are held while the interfaces relax, and the barriers are the mean of its two interfaces'."}, "check_against_measurements": {"summary": "The barrier for holes was compared with five measured junctions (Schafranek et al., 2011; Treske et al., 2015; Baniecki et al., 2017; Kim et al., 2019; Hoffmann et al., 2026), which are too few for a verdict. Two of the five are photoemission values that their authors think 0.3 and 0.4 eV too small, and two more junctions were left out since laboratories disagree. Its mean error was 0.58 eV in a value, more than the measured values' mean size of 0.34 eV, and 0.43 eV in a change between two junctions, which beats predicting no change (0.73 eV) only through one of the five. Two barriers calculated as 1.1 eV were measured as 0.16 and 0.30 eV, and one calculated as −0.54 eV as 0.15 eV. HSE06, which hadn't been chosen beforehand, did better on the same five, with 0.37 eV in a value and 0.16 eV in a change. The barrier for electrons did worse than predicting no change, with a mean error of 1.2 eV on six junctions, whose values were derived from valence offsets and gaps, or from tunnelling fits that their authors call underestimates (Kim et al., 2017 and 2019; Cho et al., 2021). Alloys and the gaps are unchecked.", "properties": {"barrier for holes": {"bar": "missed, with too few cases, an error in a change of 0.43 eV, against a bar of 0.35 and 0.73 for predicting no change, and an error in a value of 0.58 eV, against a bar of 0.17", "least_change_taken_as_resolved": "0.75 eV"}}, "failed": {"barrier for electrons": "an error in a change of 0.83 eV, against a bar of 0.13 and 0.27 for predicting no change"}}, "warnings": "An alloy is one small ordered cell, the interfaces are undoped, and the atoms don't vibrate. Whether a layer could be grown, or would relax its strain, separate or take another structure, is untested. Each bulk layer keeps a centre of inversion, so a ferroelectric is calculated unpolarised. The superlattice's free planes can polarise. In five junctions with a titanate, barring their moves in the plane changed the r²SCAN line-up by up to 0.05 eV. Relaxed in the DFT code's r²SCAN, eleven alloys' lattice constants lay from 0.1% below to 0.8% above the interpolated ones, so an alloy's strains can be out by that much. Two B cations in equal amounts are in rock-salt order, whose gap may be far from a random alloy's. The layers share an AO plane at one interface and a BO₂ plane at the other, and the barriers are the mean of the two. Those planes leave no charge even where the cations' valences differ, so any electron gas is left out.", "definitions": "The barrier for electrons is the second layer's conduction edge less the first's, and that for holes is the first's valence edge less the second's. Of the four methods, the last is the result, and the only one that the check against measurements speaks of. The substrate only sets the lattice in the plane. Strain is positive under tension, against a lattice that in an alloy is interpolated linearly between calculated ones.", "barriers_from_the_first_layer_into_the_second_eV": {"r²SCAN": {"electrons": 0.102, "holes": 0.227}, "HSE06": {"electrons": 0.087, "holes": 0.481}, "dielectric-dependent hybrid": {"electrons": 0.195, "holes": 0.675}, "that hybrid with spin–orbit coupling": {"electrons": 0.21, "holes": 0.678}}, "calculated_alignment": "straddling (type I)", "layers": [{"material": "Ba₀.₅Pb₀.₅SnO₃", "is_an_ordered_model_of_an_alloy": true, "strains_along_the_cell_vectors_in_the_plane_percent": [-1.45, -1.45], "principal_strains_in_the_plane_percent": [-1.45, -1.45], "strain_along_the_growth_percent": 1.73, "mean_bonds_A": {"Sn–O": 2.057}, "mean_B_O_B_angles_degrees": {"in the plane": 164.3, "across the plane": 172.9}, "electronic_permittivity_r2scan": 4.89, "share_of_exact_exchange": 0.205, "orbitals_of_the_edges_r2scan": {"valence": {"O 2s": 0.005, "O 2p": 0.733, "Sn 5p": 0.013, "Pb 6s": 0.244}, "conduction": {"O 2s": 0.177, "O 2p": 0.17, "Sn 5s": 0.611, "Ba 6s": 0.013, "Pb 6s": 0.025}}, "gap_eV": {"r²SCAN": 2.132, "HSE06": 2.8, "dielectric-dependent hybrid": 3.132, "that hybrid with spin–orbit coupling": 3.117}, "structure_before_relaxing_A": {"symbols": ["O", "O", "O", "O", "O", "O", "O", "O", "O", "O", "O", "O", "Sn", "Sn", "Sn", "Sn", "Ba", "Pb", "Ba", "Pb"], "cell": [[5.717, 0.0, 0.0], [0.0, 5.717, 0.0], [0.0, 0.0, 8.275105]], "positions": [[1.286325, 1.572175, -0.206899], [4.144825, 1.286325, 0.206899], [1.572175, 4.430675, -0.206899], [4.430675, 4.144825, 0.206899], [0.28582, 0.0, 2.068776], [2.57268, 2.8585, 2.068776], [1.572175, 1.286325, 4.344452], [4.430675, 1.572175, 3.930653], [1.286325, 4.144825, 4.344452], [4.144825, 4.430675, 3.930653], [-0.28582, 0.0, 6.206329], [3.14432, 2.8585, 6.206329], [0.0, 0.0, 0.0], [2.8585, 2.8585, 0.0], [0.0, 0.0, 4.137553], [2.8585, 2.8585, 4.137553], [2.8585, 0.0, 2.068776], [0.0, 2.8585, 2.068776], [2.8585, 0.0, 6.206329], [0.0, 2.8585, 6.206329]]}, "structure_after_relaxing_A": {"symbols": ["O", "O", "O", "O", "O", "O", "O", "O", "O", "O", "O", "O", "Sn", "Sn", "Sn", "Sn", "Ba", "Pb", "Ba", "Pb"], "cell": [[5.717, 0.0, 0.0], [0.0, 5.717, 0.0], [0.0, -0.02864, 8.345048]], "positions": [[1.228373, 1.603137, 8.286997], [4.100158, 1.243844, 0.043933], [1.616842, 4.444516, 8.301115], [4.488627, 4.085224, 0.058051], [0.072228, -0.00716, 2.086262], [2.671561, 2.85134, 2.086262], [1.616842, 1.229524, 4.216456], [4.488627, 1.617456, 4.114473], [1.228373, 4.070904, 4.230574], [4.100158, 4.458836, 4.128591], [5.644772, -0.02148, 6.258786], [3.045439, 2.83702, 6.258786], [-0.0, 0.0, -0.0], [2.8585, 2.8585, 0.0], [-0.0, -0.01432, 4.172524], [2.8585, 2.84418, 4.172524], [2.872654, -0.00716, 2.086262], [0.113639, 2.85134, 2.086262], [2.844346, -0.02148, 6.258786], [-0.113639, 2.83702, 6.258786]]}}, {"material": "Ba₀.₅Ca₀.₅SnO₃", "is_an_ordered_model_of_an_alloy": true, "strains_along_the_cell_vectors_in_the_plane_percent": [0.0, 0.0], "principal_strains_in_the_plane_percent": [0.0, 0.0], "strain_along_the_growth_percent": 0.81, "mean_bonds_A": {"Sn–O": 2.065}, "mean_B_O_B_angles_degrees": {"in the plane": 159.3, "across the plane": 157.4}, "electronic_permittivity_r2scan": 4.14, "share_of_exact_exchange": 0.241, "orbitals_of_the_edges_r2scan": {"valence": {"O 2p": 0.985, "Ba 5p": 0.012}, "conduction": {"O 2s": 0.235, "O 2p": 0.198, "Sn 5s": 0.473, "Ba 5s": 0.005, "Ba 6s": 0.048, "Ca 4s": 0.038}}, "gap_eV": {"r²SCAN": 2.462, "HSE06": 3.368, "dielectric-dependent hybrid": 4.002, "that hybrid with spin–orbit coupling": 4.005}, "structure_before_relaxing_A": {"symbols": ["O", "O", "O", "O", "O", "O", "O", "O", "O", "O", "O", "O", "Sn", "Sn", "Sn", "Sn", "Ba", "Ca", "Ba", "Ca"], "cell": [[5.717, 0.0, 0.0], [0.0, 5.717, 0.0], [0.0, 0.0, 8.086]], "positions": [[1.286325, 1.572175, -0.202126], [4.144825, 1.286325, 0.202126], [1.572175, 4.430675, -0.202126], [4.430675, 4.144825, 0.202126], [0.285883, 0.0, 2.0215], [2.572617, 2.8585, 2.0215], [1.286325, 1.572175, 4.245126], [4.144825, 1.286325, 3.840874], [1.572175, 4.430675, 4.245126], [4.430675, 4.144825, 3.840874], [-0.285883, 0.0, 6.0645], [3.144383, 2.8585, 6.0645], [0.0, 0.0, 0.0], [2.8585, 2.8585, 0.0], [0.0, 0.0, 4.043], [2.8585, 2.8585, 4.043], [2.8585, 0.0, 2.0215], [0.0, 2.8585, 2.0215], [2.8585, 0.0, 6.0645], [0.0, 2.8585, 6.0645]]}, "structure_after_relaxing_A": {"symbols": ["O", "O", "O", "O", "O", "O", "O", "O", "O", "O", "O", "O", "Sn", "Sn", "Sn", "Sn", "Ba", "Ca", "Ba", "Ca"], "cell": [[5.717, 0.0, 0.0], [0.0, 5.717, 0.0], [0.0, 0.0, 8.15131]], "positions": [[1.188573, 1.669909, 7.783559], [4.117809, 1.259318, 0.001447], [1.599191, 4.457682, 8.149864], [4.528427, 4.047091, 0.367752], [0.172769, 0.368871, 2.037828], [2.488313, 2.687357, 2.037828], [1.188573, 1.669909, 4.443407], [4.117809, 1.259318, 4.074209], [1.599191, 4.457682, 4.077102], [4.528427, 4.047091, 3.707904], [5.544231, -0.368871, 6.113483], [3.228687, 3.029643, 6.113483], [-0.0, 0.0, -0.0], [2.8585, 2.8585, -0.0], [-0.0, 0.0, 4.075655], [2.8585, 2.8585, 4.075655], [2.915567, -0.057681, 2.037828], [0.082565, 2.774778, 2.037828], [2.801433, 0.057681, 6.113483], [-0.082565, 2.942222, 6.113483]]}}], "superlattice": {"thicknesses_A": {"Ba₀.₅Ca₀.₅SnO₃": 22.4, "Ba₀.₅Pb₀.₅SnO₃": 27.1}, "atoms_held": [1, 3, 6, 8, 11, 14, 17, 20, 23, 26, 29, 31, 34, 36, 39, 42, 45, 48, 51, 53, 56, 59, 63, 66, 70, 73, 76, 79, 82, 85, 89, 92, 95, 98, 102, 105, 108, 111, 115, 118], "structure_before_relaxing_A": {"symbols": ["O", "O", "O", "O", "O", "O", "O", "O", "O", "O", "O", "O", "O", "O", "O", "O", "O", "O", "O", "O", "O", "O", "O", "O", "O", "O", "O", "O", "O", "O", "O", "O", "O", "Sn", "Sn", "Sn", "Sn", "Sn", "Sn", "Sn", "Sn", "Sn", "Sn", "Sn", "Ba", "Ba", "Ba", "Ca", "Ca", "Ca", "Ba", "Ba", "Ca", "Ca", "Ca", "O", "O", "O", "O", "O", "O", "O", "O", "O", "O", "O", "O", "O", "O", "O", "O", "O", "O", "O", "O", "O", "O", "O", "O", "O", "O", "O", "O", "O", "O", "O", "O", "O", "O", "O", "O", "O", "O", "O", "Sn", "Sn", "Sn", "Sn", "Sn", "Sn", "Sn", "Sn", "Sn", "Sn", "Sn", "Sn", "Sn", "Ba", "Ba", "Ba", "Pb", "Pb", "Pb", "Ba", "Ba", "Ba", "Ba", "Pb", "Pb", "Pb"], "cell": [[5.717, 0.0, 0.0], [0.0, 5.717, 0.0], [0.0, -0.09308, 49.537508]], "positions": [[1.188573, 1.576829, 49.169757], [1.188573, 1.669909, 7.783559], [1.188573, 1.669909, 15.934869], [4.117809, 1.259318, 8.152757], [4.117809, 1.259318, 16.304067], [1.599191, 4.364602, 49.536062], [1.599191, 4.457682, 8.149864], [1.599191, 4.457682, 16.301174], [4.528427, 4.047091, 8.519062], [4.528427, 4.047091, 16.670372], [0.172769, 0.368871, 2.037828], [0.172769, 0.368871, 10.189138], [0.172769, 0.368871, 18.340448], [2.488313, 2.687357, 2.037828], [2.488313, 2.687357, 10.189138], [2.488313, 2.687357, 18.340448], [1.188573, 1.669909, 4.443407], [1.188573, 1.669909, 12.594717], [1.188573, 1.669909, 20.746027], [4.117809, 1.259318, 4.074209], [4.117809, 1.259318, 12.225519], [4.117809, 1.259318, 20.376829], [1.599191, 4.457682, 4.077102], [1.599191, 4.457682, 12.228412], [1.599191, 4.457682, 20.379722], [4.528427, 4.047091, 3.707904], [4.528427, 4.047091, 11.859214], [4.528427, 4.047091, 20.010524], [5.544231, 5.348129, 6.113483], [5.544231, 5.348129, 14.264793], [3.228687, 3.029643, 6.113483], [3.228687, 3.029643, 14.264793], [3.228687, 3.029643, 22.416103], [-0.0, -0.0, -0.0], [-0.0, -0.0, 8.15131], [-0.0, -0.0, 16.30262], [2.8585, 2.8585, 8.15131], [2.8585, 2.8585, 16.30262], [-0.0, -0.0, 4.075655], [-0.0, -0.0, 12.226965], [-0.0, -0.0, 20.378275], [2.8585, 2.8585, 4.075655], [2.8585, 2.8585, 12.226965], [2.8585, 2.8585, 20.378275], [2.915567, 5.659319, 2.037828], [2.915567, 5.659319, 10.189138], [2.915567, 5.659319, 18.340448], [0.082565, 2.774778, 2.037828], [0.082565, 2.774778, 10.189138], [0.082565, 2.774778, 18.340448], [2.801433, 0.057681, 6.113483], [2.801433, 0.057681, 14.264793], [5.634435, 2.942222, 6.113483], [5.634435, 2.942222, 14.264793], [5.634435, 2.942222, 22.416103], [1.228373, 1.624617, 24.444314], [1.228373, 1.595977, 32.789362], [1.228373, 1.567337, 41.13441], [4.100158, 1.236684, 24.546298], [4.100158, 1.208044, 32.891346], [4.100158, 1.179404, 41.236394], [4.100158, 1.243844, 0.043933], [1.616842, 4.465996, 24.458432], [1.616842, 4.437356, 32.80348], [1.616842, 4.408716, 41.148528], [4.488627, 4.078064, 24.560416], [4.488627, 4.049424, 32.905464], [4.488627, 4.020784, 41.250512], [4.488627, 4.085224, 0.058051], [0.072228, -0.01432, 26.588627], [0.072228, -0.04296, 34.933675], [0.072228, -0.0716, 43.278723], [2.671561, 2.84418, 26.588627], [2.671561, 2.81554, 34.933675], [2.671561, 2.7869, 43.278723], [1.616842, 1.222364, 28.718821], [1.616842, 1.193724, 37.063869], [1.616842, 1.165084, 45.408917], [4.488627, 1.610296, 28.616838], [4.488627, 1.581656, 36.961886], [4.488627, 1.553016, 45.306934], [1.228373, 4.063744, 28.732939], [1.228373, 4.035104, 37.077987], [1.228373, 4.006464, 45.423035], [4.100158, 4.451676, 28.630956], [4.100158, 4.423036, 36.976004], [4.100158, 4.394396, 45.321052], [5.644772, -0.0, 22.416103], [5.644772, -0.02864, 30.761151], [5.644772, -0.05728, 39.106199], [5.644772, -0.08592, 47.451247], [3.045439, 2.82986, 30.761151], [3.045439, 2.80122, 39.106199], [3.045439, 2.77258, 47.451247], [-0.0, -0.00716, 24.502365], [-0.0, -0.0358, 32.847413], [-0.0, -0.06444, 41.192461], [2.8585, 2.85134, 24.502365], [2.8585, 2.8227, 32.847413], [2.8585, 2.79406, 41.192461], [2.8585, 2.8585, 0.0], [-0.0, -0.02148, 28.674889], [-0.0, -0.05012, 37.019937], [-0.0, -0.07876, 45.364985], [2.8585, 2.83702, 28.674889], [2.8585, 2.80838, 37.019937], [2.8585, 2.77974, 45.364985], [2.872654, -0.01432, 26.588627], [2.872654, -0.04296, 34.933675], [2.872654, -0.0716, 43.278723], [0.113639, 2.84418, 26.588627], [0.113639, 2.81554, 34.933675], [0.113639, 2.7869, 43.278723], [2.844346, -0.0, 22.416103], [2.844346, -0.02864, 30.761151], [2.844346, -0.05728, 39.106199], [2.844346, -0.08592, 47.451247], [5.603361, 2.82986, 30.761151], [5.603361, 2.80122, 39.106199], [5.603361, 2.77258, 47.451247]]}, "structure_after_relaxing_A": {"symbols": ["O", "O", "O", "O", "O", "O", "O", "O", "O", "O", "O", "O", "O", "O", "O", "O", "O", "O", "O", "O", "O", "O", "O", "O", "O", "O", "O", "O", "O", "O", "O", "O", "O", "Sn", "Sn", "Sn", "Sn", "Sn", "Sn", "Sn", "Sn", "Sn", "Sn", "Sn", "Ba", "Ba", "Ba", "Ca", "Ca", "Ca", "Ba", "Ba", "Ca", "Ca", "Ca", "O", "O", "O", "O", "O", "O", "O", "O", "O", "O", "O", "O", "O", "O", "O", "O", "O", "O", "O", "O", "O", "O", "O", "O", "O", "O", "O", "O", "O", "O", "O", "O", "O", "O", "O", "O", "O", "O", "O", "Sn", "Sn", "Sn", "Sn", "Sn", "Sn", "Sn", "Sn", "Sn", "Sn", "Sn", "Sn", "Sn", "Ba", "Ba", "Ba", "Pb", "Pb", "Pb", "Ba", "Ba", "Ba", "Ba", "Pb", "Pb", "Pb"], "cell": [[5.717, 0.0, 0.0], [0.0, 5.717, 0.0], [0.0, -0.09308, 49.537508]], "positions": [[1.234272, 1.543066, 49.307263], [1.188573, 1.669909, 7.783559], [1.187273, 1.669537, 15.937138], [4.117809, 1.259318, 8.152757], [4.11484, 1.257771, 16.309963], [1.628493, 4.376974, 49.502157], [1.599191, 4.457682, 8.149864], [1.601162, 4.46072, 16.29864], [4.528427, 4.047091, 8.519062], [4.528356, 4.045267, 16.678547], [0.15888, 0.337982, 2.039859], [0.172769, 0.368871, 10.189138], [0.170045, 0.365017, 18.34725], [2.521442, 2.715473, 2.039426], [2.488313, 2.687357, 10.189138], [2.48316, 2.696233, 18.34782], [1.186907, 1.675681, 4.420771], [1.188573, 1.669909, 12.594717], [1.167558, 1.690332, 20.753655], [4.116134, 1.248375, 4.072172], [4.117809, 1.259318, 12.225519], [4.101839, 1.254983, 20.377899], [1.615519, 4.464601, 4.080862], [1.599191, 4.457682, 12.228412], [1.606096, 4.475559, 20.397926], [4.547828, 4.032093, 3.713629], [4.528427, 4.047091, 11.859214], [4.531029, 4.044528, 20.049204], [5.548176, 5.349585, 6.114066], [5.544231, 5.348129, 14.264793], [3.231341, 3.026508, 6.114344], [3.228687, 3.029643, 14.264793], [3.196707, 2.997308, 22.431419], [0.01879, 0.001078, -0.006668], [0.0, 0.0, 8.15131], [-0.001055, -0.000956, 16.306058], [2.8585, 2.8585, 8.15131], [2.856121, 2.858201, 16.306105], [0.002898, -0.008112, 4.076808], [0.0, 0.0, 12.226965], [-0.002194, 0.010291, 20.389205], [2.870062, 2.860057, 4.076943], [2.8585, 2.8585, 12.226965], [2.845825, 2.858706, 20.389983], [2.918443, 5.660953, 2.024473], [2.915567, 5.659319, 10.189138], [2.914123, 5.655472, 18.34722], [0.106981, 2.749832, 2.044752], [0.082565, 2.774778, 10.189138], [0.073058, 2.770831, 18.357982], [2.801857, 0.060286, 6.113943], [2.801433, 0.057681, 14.264793], [5.637217, 2.942606, 6.109605], [5.634435, 2.942222, 14.264793], [5.610117, 2.970042, 22.433159], [1.175699, 1.676112, 24.183007], [1.228373, 1.595977, 32.789362], [1.21743, 1.577686, 41.10541], [4.092961, 1.24602, 24.51853], [4.100158, 1.208044, 32.891346], [4.098777, 1.183845, 41.221877], [4.118611, 1.244237, -0.018733], [1.609748, 4.479107, 24.488039], [1.616842, 4.437356, 32.80348], [1.616691, 4.416364, 41.163461], [4.492777, 4.075364, 24.694636], [4.488627, 4.049424, 32.905464], [4.475457, 4.034508, 41.274148], [4.543665, 4.044279, 0.304347], [0.109852, 0.18423, 26.564438], [0.072228, -0.04296, 34.933675], [0.083756, 0.105116, 43.277259], [2.63868, 2.761744, 26.565881], [2.671561, 2.81554, 34.933675], [2.66308, 2.725778, 43.279197], [1.611501, 1.233775, 28.757146], [1.616842, 1.193724, 37.063869], [1.579265, 1.203782, 45.472401], [4.48587, 1.609654, 28.613235], [4.488627, 1.581656, 36.961886], [4.461103, 1.520613, 45.354483], [1.254465, 4.094503, 28.707782], [1.228373, 4.035104, 37.077987], [1.262216, 4.038511, 45.383326], [4.115139, 4.446604, 28.583321], [4.100158, 4.423036, 36.976004], [4.117044, 4.383181, 45.240281], [5.561511, -0.329819, 22.430924], [5.63419, 0.08777, 30.754497], [5.644772, -0.05728, 39.106199], [5.607993, -0.285979, 47.455061], [3.050535, 2.81973, 30.753724], [3.045439, 2.80122, 39.106199], [3.083058, 2.879303, 47.455049], [-0.013902, -0.005707, 24.482114], [0.0, -0.0358, 32.847413], [-0.003251, -0.067678, 41.189199], [2.854894, 2.868367, 24.482687], [2.8585, 2.8227, 32.847413], [2.854882, 2.794984, 41.194362], [2.868159, 2.84993, -0.006614], [0.008174, -0.024284, 28.660712], [0.0, -0.05012, 37.019937], [-0.003202, -0.089176, 45.366639], [2.85293, 2.836777, 28.660848], [2.8585, 2.80838, 37.019937], [2.870117, 2.787293, 45.366794], [2.878299, -0.026408, 26.586273], [2.872654, -0.04296, 34.933675], [2.866959, -0.079524, 43.277043], [0.0738, 2.757162, 26.568001], [0.113639, 2.81554, 34.933675], [0.110154, 2.660976, 43.280159], [2.802857, 0.057599, 22.445655], [2.848989, -0.042916, 30.755854], [2.844346, -0.05728, 39.106199], [2.844731, -0.066672, 47.430817], [5.609046, 2.707053, 30.751467], [5.603361, 2.80122, 39.106199], [5.65614, 2.841319, 47.450285]]}}, "run_times": ["r²SCAN relaxation of a strained layer in the DFT code, 4 runs (20 atoms): 54 to 105 s each on 16 vCPUs (AMD EPYC).", "r²SCAN bands and permittivity of a strained layer in the DFT code, 2 runs (20 atoms): 96 to 231 s each on 16 vCPUs (AMD EPYC).", "r²SCAN, HSE06, dielectric-dependent hybrid and spin–orbit levels of a strained layer in the DFT code, 2 runs (20 atoms): 123 to 137 s each on 16 vCPUs (AMD EPYC).", "r²SCAN relaxation of the superlattice (120 atoms): 400 s on 16 vCPUs (Intel Xeon)."]}